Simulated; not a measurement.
{"formula": "SnAs2", "space_group": "Pbam", "property": "relaxed structure and formation energy", "method": {"name": "r²SCAN+rVV10", "program": "dft", "known_error": "On layered crystals in our tests, it missed measured formation enthalpies by 0.08 eV per atom and volumes by 1.9% on average. Its competing phases and elements may have used any of our builds. Put on one zero, their energies agreed within 0.13 meV per atom in nine of ten, but about one magnetic run in fifty ended in another state."}, "notes": ["A learned potential took the relaxation's first steps, and DFT finished it. No distortion of lower symmetry was looked for, except any that an order of spins or orbitals brings, so the crystal may be unstable against one.", "The values with spin–orbit coupling rest on a further run, with no atom moved. All the others leave it out.", "The hull is built from a list of measured and predicted phases of these elements, in the same method. Most of those were relaxed by a learned potential and then loosely by DFT, which in a few left the potential's cell as it was.", "A label such as Sn1 counts that element's sites, in the structure's order.", "Our list of phases has no other structure of this formula, so none was compared."], "caution": "Some of these results are doubtful; see the notes after them.", "structure": {"cell": {"a": 10.668, "b": 15.559, "c": 3.919}, "sites": [["Sn", "4g", 0.0706, 0.1328, 0], ["Sn", "4h", 0.2165, 0.771, 0.5], ["As", "4g", 0.1246, 0.297, 0], ["As", "4g", 0.2196, 0.5413, 0], ["As", "4h", 0.0783, 0.9112, 0.5], ["As", "4h", 0.1091, 0.6131, 0.5]], "relaxed_in": "r²SCAN+rVV10", "before_relaxation": {"source": "a guess, made by putting other elements into another crystal's structure, and relaxing or resizing it with learned potentials", "space_group": "Pbam", "cell": {"a": 11.074, "b": 15.96, "c": 3.911}, "sites": [["Sn", "4g", 0.0731, 0.1402, 0], ["Sn", "4h", 0.213, 0.7712, 0.5], ["As", "4g", 0.1344, 0.299, 0], ["As", "4g", 0.2277, 0.5483, 0], ["As", "4h", 0.0708, 0.9042, 0.5], ["As", "4h", 0.1188, 0.615, 0.5]]}}, "values": {"formation_energy_eV_per_atom": -0.053, "energy_above_hull_meV_per_atom": 18, "cohesive_energy_eV_per_atom": 3.25, "band_gap_eV": 0.5, "gap_is_direct": false, "least_direct_gap_eV": 0.62, "density_g_per_cm3": 5.48, "volume_Å3_per_atom": 27.1, "magnetic_order": "none", "formation_energy_with_spin_orbit_eV_per_atom": -0.052, "band_gap_with_spin_orbit_eV": 0.5, "least_direct_gap_with_spin_orbit_eV": 0.6, "dimensions_of_bonding": 2, "is_polar": false, "nearest_neighbours_Å": {"As–As": 2.55, "Sn–As": 2.61}, "neighbours": {"Sn1": "4 As (2 at 2.61, 1 at 2.62 and 1 at 2.65 Å) [SnAs₄ tetrahedron, angles 97 to 113°]", "Sn2": "4 As (2 at 2.62, 1 at 2.63 and 1 at 2.71 Å) [SnAs₄ tetrahedron, angles 97 to 121°]", "As1": "3 Sn at 2.62 Å", "As2": "2 As at 2.55 Å and 1 Sn at 2.65 Å", "As3": "3 Sn (2 at 2.61 and 1 at 2.63 Å)", "As4": "2 As at 2.55 Å and 1 Sn at 2.71 Å"}, "shortest_distances_of_other_pairs_Å": {"Sn–Sn": 3.69}, "lowest_mixture_of_other_formulas": [{"formula": "SnAs3", "space_group": "R-3m", "share_of_atoms": 0.667, "formation_energy_eV_per_atom": -0.059, "structure_is_by_analogy": true}, {"formula": "SnAs", "space_group": "I4mm", "share_of_atoms": 0.333, "formation_energy_eV_per_atom": -0.094, "structure_is_by_analogy": true}], "energy_above_that_mixture_meV_per_atom": 18}, "notes_on_the_results": {"notes": ["With a gap as narrow as this crystal's, r²SCAN+rVV10 can put the wrong valley lowest, as it does in Ge.", "Through its 4 As, each Sn shares corners with 6 Sn (Sn–As–Sn 90 to 97°).", "The strongest bonds, judged by their lengths, form layers, and the shortest contact between those is As–As at 3.23 Å.", "The formation energy is relative to grey Sn and grey As.", "No moments survive from a start with parallel spins.", "The band gap is indirect, from Γ to a point near k = (0.42, 0, 0). At their nearest, the two edges' k-points lie 0.25 Å⁻¹ apart. The least direct gap lies at a point near k = (0.45, 0, 0). Here k is in the reciprocal axes of the conventional cell.", "At its size, the gap in r²SCAN+rVV10 is typically 20 to 40% too narrow, by our tests, and can be under half the real one."]}, "run_times": {"relaxation_and_ground_state": ["The learned potential PET-MAD, first guess at the structure, which DFT may not use (24 atoms): 14 s on 4 vCPUs (AMD EPYC).", "r²SCAN+rVV10 single point, 2 runs (24 atoms): 26 s (20 k-points) and 44 s (12 k-points, spin-polarised) on 4 vCPUs (Intel Xeon).", "r²SCAN+rVV10 relaxation, 2 runs (24 atoms): 24 s (60 k-points, 2 steps) and 47 s (36 k-points, 11 steps) on 16 vCPUs (Intel Xeon).", "r²SCAN+rVV10 single point with band energies, 4 runs (24 atoms, 32 k-points): from 19 s (bands at 8 k-points) to 40 s (bands at 63 k-points) on 16 vCPUs (Intel Xeon), summing to 1.7 min.", "r²SCAN+rVV10+SOC single point with band energies (24 atoms, 20 k-points, bands at 14 k-points): 68 s on 16 vCPUs (Intel Xeon).", "Together these used 70 vCPU-minutes."]}}